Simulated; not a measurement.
{"formula": "SrSi(BO3)2", "space_group": "R-3", "property": "electric field gradients and quadrupole couplings", "method": {"name": "r²SCAN", "program": "dft", "known_error": "In our tests on 74 crystals, 83 quadrupole couplings of various elements lay typically 10% from the measured ones, and within 25% four times in five, though small ones can be far off."}, "notes": ["The gradients are for atoms at rest. Vzz is the tensor's principal value of largest size. A coupling is the size of eQVzz/h, for the isotope's tabulated quadrupole moment Q (Stone, IAEA, INDC(NDS)-0833, 2021).", "The remaining notes are on the crystal's structure and ground state.", "The gap in r²SCAN is typically 20 to 30% too narrow, by our tests."], "caution": "Some of these results are doubtful; see the notes after them.", "structure": {"cell": {"a": 4.688, "c": 16.048}, "sites": [["Sr", "3a", 0, 0, 0], ["Si", "3b", 0, 0, 0.5], ["B", "6c", 0, 0, 0.2268], ["O", "18f", 0.01, 0.4205, 0.8984]], "relaxed_in": "r²SCAN", "starting_structure": "a calculated one from the Open Quantum Materials Database"}, "values": {"sites": {"Sr": {"Vzz_1e21_V_per_m2": -5.68, "asymmetry": 0.0, "isotope": "87Sr", "quadrupole_coupling_size_MHz": 41.9, "highest_NQR_line_MHz": 6.99}, "Si": {"Vzz_1e21_V_per_m2": 0.36, "asymmetry": 0.0}, "B": {"Vzz_1e21_V_per_m2": 2.86, "asymmetry": 0.0, "Vzz_axis": "along c", "isotope": "11B", "quadrupole_coupling_size_MHz": 2.8, "highest_NQR_line_MHz": 1.4}, "O": {"Vzz_1e21_V_per_m2": 8.41, "asymmetry": 0.86, "isotope": "17O", "quadrupole_coupling_size_MHz": 5.21, "highest_NQR_line_MHz": 1.41}}}, "ground_state": {"method": "r²SCAN", "program": "dft", "energy_above_hull_meV_per_atom": 85, "magnetic_order": "none"}, "notes_on_the_results": {"notes": ["By Löwdin's projections, B's p orbital along the axis of Vzz holds 0.50 electrons, and the two across it 0.64 each on average. These counts move charge from anions to cations, so they compare only between sites with like neighbours, and to about 0.03 electron. In our tests an imbalance of under 0.2 electron followed the gradient poorly.", "Where the asymmetry is near 1, Vzz's sign and axis say little."]}, "run_times": {"this_property": ["r²SCAN single point with electric field gradients (10 atoms, 432 k-points): 8 s on 4 vCPUs (AMD EPYC).", "r²SCAN single point (10 atoms, 432 k-points): 11 s on 4 vCPUs (AMD EPYC).", "Together these used 76 vCPU-seconds."]}}